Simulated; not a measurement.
{"material": "Fm-3m SrF₂(111) on Im-3m Fe(111)", "what": "A dielectric film's permittivity, and the inverse capacitance of its ideal interface, calculated in r²SCAN+rVV10", "check_against_measurements": "The interface capacitance from this method failed its check against measurements, so it is only an ideal, abrupt interface's and shouldn't be taken for a real device's. On six measured capacitors it did worse than guessing, being about 60 m²/F too low for two of amorphous Al₂O₃, for which sapphire stood in, and from 7 too low to 9 too high for the others. The permittivities were far better than guessing, but also missed the bars that were set beforehand: the static one through a few crystals with soft modes, and the electronic one narrowly.", "cell": {"method": "Both lattices are from r²SCAN+rVV10 in VASP, and the electrode is strained to fit the film. This is the pair's smallest fit, whose faces needn't be those that would grow. The learned potential PET-MAD, with D3's dispersion, relaxed 32 placings and chose the endings and how the two lie. The potential has no spin, so it held the electrode rigid, with stand-ins for any Fe or Co. r²SCAN+rVV10 in our DFT code then relaxed the stack to 0.01 eV/Å, within any symmetry that it nearly had, and with the electrode's last 3 Å held where that potential left it. In DFT the electrode started as a ferromagnet. It wasn't searched for unstable modes, and nothing tests whether the two would react.", "film": {"bulk_lattice_lengths_A": [5.774, 5.774, 5.774], "atoms": 21, "thickness_between_outer_atoms_A": 21.4, "plane_at_the_interface_before_relaxing": "1 F"}, "electrode": {"bulk_lattice_lengths_A": [2.855, 2.855, 2.855], "atoms": 12, "thickness_between_outer_atoms_A": 8.9, "plane_at_the_interface_before_relaxing": "1 Fe", "strain_in_the_plane": "+1.1% and +1.1%"}, "shortest_distance_across": "2.03 Å, from the electrode's Fe to the film's F"}, "definitions": "The permittivity is along the film's normal. For a film of thickness t, 1/C per area is t/(ε ε₀) plus this one interface's inverse capacitance, and a capacitor's other interface adds its own. t counts from where the film would begin if all its atoms had the density of its middle, and each Å by which that plane is moved into the film adds 11.29/ε m²/F. A negative value only means that the film acts thinner than t. The added oxide thickness is the same quantity in Å of SiO₂. The electrode's imperfect screening is included. A small part of that, the Fermi level's rise within its bands, was worked out from its levels outside the program. Here t counts from 1.08 Å above the electrode's highest atom. Our DFT code's own output counts t from the input's dielectric_boundary, midway between the two sides, and lacks that small part, so it prints another value.", "with_relaxed_ions": {"method": "r²SCAN+rVV10, on 7×7 k-points with 0.15 eV of Gaussian smearing. A charged sheet over the film draws in 3×10¹² electrons per cm², and the values come from a straight line through the potential's change in the film. The ions relax in its field, at 0 K, with the film free along its normal and in shear but clamped in its plane. Constant forces cancel those that the first relaxation left.", "program": "Our DFT code (PAW, 500 eV)", "known_error": "The permittivity was a median of 4% from measurements at room temperature, on 39 crystals, but four of the five measured above 30 came out 18 to 110% too high. The inverse capacitance failed its check, and in trials on about 40 stacks a thicker film, a tighter relaxation or an electrode's finer k-mesh moved it by up to 0.8 m²/F, but for one that then fell into another structure.", "moment_of_the_cell_bohr_magnetons": 33.1, "errors_from_the_lines_bend_and_any_leak_alone": {"permittivity": 0.006, "inverse_capacitance_m2_per_F": 0.02}, "static_permittivity": 6.39, "inverse_interface_capacitance_m2_per_F": -0.8, "added_oxide_thickness_A": -0.3}, "with_frozen_ions": {"method": "r²SCAN+rVV10, on 7×7 k-points with 0.15 eV of Gaussian smearing. A charged sheet over the film draws in 3×10¹² electrons per cm², and the values come from a straight line through the potential's change in the film. The ions are frozen.", "program": "Our DFT code (PAW, 500 eV)", "known_error": "The permittivity was 5% too high on average, against 36 measured crystals. This inverse capacitance wasn't compared with measurements. A k-mesh twice as fine moved it by up to 0.3 m²/F on ten electrodes. VASP repeated it within 0.5 on five of the six stacks that had a value in both codes.", "moment_of_the_cell_bohr_magnetons": 33.1, "errors_from_the_lines_bend_and_any_leak_alone": {"permittivity": 0.0007, "inverse_capacitance_m2_per_F": 0.02}, "electronic_permittivity": 2.18, "inverse_interface_capacitance_m2_per_F": -0.9, "added_oxide_thickness_A": -0.3}, "bulk_crystal": {"method": "The dielectric response of the film's bulk crystal in r²SCAN+rVV10, along the film's normal, at 0 K and in a fixed cell", "program": "our DFT code", "known_error": "Against measurements, the electronic value was 5% too high on average (41 crystals). The static one was a median of 5% off (43), but up to 60% too high where a mode is soft, and over three times too high in rutile.", "pressure_at_this_lattice_GPa": -0.4, "static_permittivity": 6.49, "electronic_permittivity": 2.18}, "structure": {"about": "As relaxed above. The first 21 atoms are the film's.", "cell_in_the_plane_A": [[4.083, 0.0], [-2.041, 3.536]], "symbols": "F Sr F F Sr F F Sr F F Sr F F Sr F F Sr F F Sr F Fe Fe Fe Fe Fe Fe Fe Fe Fe Fe Fe Fe", "positions_A": "0.00 2.36 38.38; -2.04 3.54 37.58; 2.04 1.18 36.74; 0.00 0.00 35.11; 2.04 1.18 34.27; 0.00 2.36 33.44; 2.04 1.18 31.77; 0.00 2.36 30.94; 0.00 0.00 30.12; 0.00 2.36 28.45; 0.00 0.00 27.62; 2.04 1.18 26.79; 0.00 0.00 25.13; 2.04 1.18 24.30; 0.00 2.36 23.47; 2.04 1.18 21.81; 0.00 2.36 20.98; 4.08 0.00 20.14; 0.00 2.36 18.50; 4.08 0.00 17.66; 2.04 1.18 16.94; 0.00 2.36 6.00; 0.00 0.00 6.81; 2.04 1.18 7.63; 0.00 2.36 8.44; 0.00 0.00 9.28; 2.04 1.18 10.08; 0.00 2.36 10.92; 0.00 0.00 11.71; 2.04 1.18 12.52; 0.00 2.36 13.48; 0.00 0.00 14.09; 2.04 1.18 14.91"}, "run_times": ["structure search with the learned potential PET-MAD and D3 (33 atoms): 61 s on 16 vCPUs (AMD EPYC).", "r²SCAN+rVV10 relaxation of the stack in our DFT code (33 atoms): 76 s on 16 vCPUs (AMD EPYC).", "r²SCAN+rVV10 gating of the stack with frozen ions in our DFT code (33 atoms): 173 s on 16 vCPUs (AMD EPYC).", "r²SCAN+rVV10 gating of the stack with relaxed ions in our DFT code (33 atoms): 406 s on 16 vCPUs (AMD EPYC).", "r²SCAN+rVV10 dielectric response of the bulk crystal in our DFT code (3 atoms): 11 s on 16 vCPUs (AMD EPYC)."]}